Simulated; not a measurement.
{"formula": "Hf6AlBi2", "space_group": "P-62m", "property": "electric field gradients and quadrupole couplings", "method": {"name": "r²SCAN", "program": "dft", "known_error": "In our tests on 74 crystals, 83 quadrupole couplings of various elements lay typically 10% from the measured ones, and within 25% four times in five, though small ones can be far off."}, "notes": ["The gradients are for atoms at rest. Vzz is the tensor's principal value of largest size. A coupling is the size of eQVzz/h, for the isotope's tabulated quadrupole moment Q (Stone, IAEA, INDC(NDS)-0833, 2021, and for Bi arXiv:2503.19488). A site's number counts its element's sites in the structure's order. The gradients are calculated with harder PAW data than usual, which can change the gradients at elements other than Bi by about a tenth.", "Spin–orbit coupling is left out, which can move the gradients at and beside Hf and Bi. In our tests it moved some heavy elements' by next to nothing, and Bi's in Bi₂Se₃ by over half."], "caution": "Some of these results are doubtful; see the notes after them.", "values": {"sites": {"Hf1": {"Vzz_1e21_V_per_m2": -20.4, "asymmetry": 0.65, "isotope": "177Hf", "quadrupole_coupling_size_MHz": 1663, "highest_NQR_line_MHz": 340}, "Hf2": {"Vzz_1e21_V_per_m2": -1.08, "asymmetry": 0.9, "isotope": "177Hf", "quadrupole_coupling_size_MHz": 87.9, "highest_NQR_line_MHz": 17.2}, "Al": {"Vzz_1e21_V_per_m2": -2.68, "asymmetry": 0.0, "isotope": "27Al", "quadrupole_coupling_size_MHz": 9.51, "highest_NQR_line_MHz": 2.85}, "Bi": {"Vzz_1e21_V_per_m2": 5.11, "asymmetry": 0.0, "Vzz_axis": "along c", "isotope": "209Bi", "quadrupole_coupling_size_MHz": 52.1, "highest_NQR_line_MHz": 8.68}}}, "structure": {"cell": {"a": 7.577, "c": 4.024}, "sites": [["Hf", "3f", 0.3886, 0, 0], ["Hf", "3g", 0.765, 0, 0.5], ["Al", "1a", 0, 0, 0], ["Bi", "2d", "1/3", "2/3", 0.5]], "relaxed_in": "r²SCAN", "starting_structure": "a calculated one from the Open Quantum Materials Database"}, "ground_state": {"method": "r²SCAN", "program": "dft", "energy_above_hull_meV_per_atom": 0, "magnetic_order": "none"}, "notes_on_the_results": {"notes": ["By Löwdin's projections, Bi's p orbital along the axis of Vzz holds 1.23 electrons, and the two across it 1.25 each on average. These counts move charge from anions to cations, so they compare only between sites with like neighbours, and to about 0.03 electron. In our tests an imbalance of under 0.2 electron followed the gradient poorly.", "At Hf1, Hf2 and Al, a coarser mesh of k-points may change the gradient by up to a quarter, or by 0.04 × 10²¹ V/m² where it is small.", "Where the asymmetry is near 1, Vzz's sign and axis say little."]}, "run_times": {"this_property": ["r²SCAN single point with electric field gradients (9 atoms, 2,420 k-points, 800 eV cutoff): 84 s on 16 vCPUs (AMD EPYC).", "r²SCAN single point with electric field gradients (9 atoms, 1,296 k-points, 800 eV cutoff): 3.1 min on 4 vCPUs (AMD EPYC).", "r²SCAN single point (9 atoms, 588 k-points): 48 s on 4 vCPUs (AMD EPYC).", "Together these used 38 vCPU-minutes."]}}